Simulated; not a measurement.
{"fragment": "SiH3CH3", "formula": "SiCH6", "covered_by": "I*, 8 in the cell, or 5.9 a nm²", "face": "Mo₃Si(110)", "about": "Part of a network of reactions for the thermal atomic layer deposition of Mo3Si on itself. The slab was cut from the crystal at rev-vdW-DF2's lattice (a = 4.891 Å), and is 6.7 Å thick, with its lowest 44% of atoms held and Si outermost. In rev-vdW-DF2 it had the lowest surface energy of 15 endings of 5 low-index faces that aren't polar, each in its smallest cell, at chemical potentials midway between those of the film's equilibria with its two neighbouring solids. In rev-vdW-DF2's tests of this slab with Cl, CO and an adatom, a finer k-mesh than the energies' moved an energy of adsorption by up to 0.008 eV (0.5%), a wider cell (where the site was the same) by 0.005 eV (0.3%), and more held layers by 0.05 eV (3.1%), where the percentages are of those energies' mean size.", "method": "Plane-wave PAW DFT in our DFT code. rev-vdW-DF2 made the structures and vibrations, from starts that learned potentials proposed, and r²SCAN+rVV10, optB88-vdW and RPBE are single points on those structures. optB88-vdW is close kin to rev-vdW-DF2, so their agreement shows little. RPBE has no dispersion, so it binds large fragments too weakly, to the slab and to each other. A star marks what is adsorbed. Energies are electronic, with no zero-point energy unless they say so. PET-MAD ran with D3 dispersion. The slab is Mo48Si24, with its lowest 32 atoms held, in a cell of 1.35 nm² by 27.5 Å, with a dipole correction. Its k-mesh is 2×2 shifted for structures and 3×3 shifted for energies, which are extrapolated from a Gaussian smearing of 0.2 eV. Each energy had a search for lower electronic states. rev-vdW-DF2's also tested for a magnet, and the other methods have spin only where it found one. In a bond or a structure the slab's atoms are marked (s) and the layer's (l), and z is from the slab's highest atom under the layer alone. Atoms count as bonded within 1.22 times the sum of their covalent radii plus 0.1 Å, and hollows of different stacking aren't told apart. Wavenumbers are with the slab held still, so by the reduced mass the stretch of a bond to one of its atoms is too low, by up to about half where that atom is much the lighter. The layer is held still too, so the stretch of a heavy atom's bond to one of its light atoms can be several times too low. The layer's copies are spectators, and whatever the equation names is added to them. Every structure has that same count, which stay whole on the slab but are arranged anew, and its energy is taken against the layer alone, as its own search arranged it, which needn't be the lowest way. What is added can squeeze the spectators into the rest of a small cell, which can cost more than on a wide face at this coverage. Only a metal atom that is added, bare or in a complex, may bond to spectators, and not if one of its ligands is their like. Any other bond to one counts as another species, and so as another step. Whether such a layer would form, or last at a process's temperature, isn't tested here.", "the_layer_alone_in_rev-vdW-DF2": {"copies_by_their_bonds": {"I to 1 Mo and 1 Si": 8}}, "known_errors": ["Against 9 binding energies of H, O and small molecules on Ru, Rh and Ir, derived from measurements, the mean absolute error was 0.33 eV (29% of the mean size) in rev-vdW-DF2, 0.49 (43%) in r²SCAN+rVV10, 0.33 (29%) in optB88-vdW and 0.29 (25%) in RPBE. In rev-vdW-DF2, all of them were too strong. RPBE's error is mostly that of NH₃ and two alkanes, which it binds too weakly or not at all. In rev-vdW-DF2, 7 differences between them of over 0.2 eV (0.61 on average) were 25% off, and 100% had the right sign. So rev-vdW-DF2 missed our pass mark (0.2 eV and 25%, with differences under 50% off and 85% right in sign). Trends between faces are barely tested. No measured case had a halogen, a precursor or a large ligand, or was on Mo or a compound.", "That check is of clean faces. Among spectators only two values were checked, water's binding among O on Ru and CO's barrier to burning among O on Rh (with 0.44 of a layer, against the measured 0.5), and the mean absolute error was 0.18 eV (20% of the mean size) in rev-vdW-DF2, 0.33 (37%) in r²SCAN+rVV10, 0.18 (21%) in optB88-vdW and 0.27 (30%) in RPBE. These are too few for a pass.", "A lower arrangement may exist. A fragment that is no step's reactant has seldom had such a start.", "Of 161 random states and tops on covered faces, a search twice as long from another seed found one lower by over 0.1 eV for 29 (18%), by 1.12 eV at most, and only a higher one for 25. It found one for 1 of the 2 that had none.", "In 14 random cases with no spin in the narrower cells, VASP's r²SCAN+rVV10 gave the saddles' heights over their two ends within 0.008 eV of this program's on average (1.0% of their mean size), and 0.04 eV at worst."], "search": "The learned potential PET-MAD relaxed 56 starts, and then 32 changes to the lowest. The starts brought the free molecule down onto the layer or into a hole in it, or took its poses from the clean face, so a lower form may lie behind a barrier. Another learned potential relaxed the lowest again. DFT relaxed 5 of the proposed structures.", "reaction": "SiH3CH3(g) → SiH3CH3*", "its_energy_eV": {"covered": {"rev-vdW-DF2": -0.22, "r²SCAN+rVV10": -0.24, "optB88-vdW": -0.3, "RPBE": 0.11, "range": "0.41 eV, 189% of their mean size (0.08 eV without RPBE)", "signs": "differ, but only by RPBE's"}, "clean": {"rev-vdW-DF2": -1.43, "r²SCAN+rVV10": -1.54, "optB88-vdW": -1.3, "RPBE": -0.75}}, "rise_from_the_clean_face_eV": {"rev-vdW-DF2": 1.21, "r²SCAN+rVV10": 1.31, "optB88-vdW": 1.0, "RPBE": 0.86, "range": "0.45 eV, 41% of their mean size (0.31 eV without RPBE)", "signs": "agree"}, "entrance": {"about": "A rough estimate of what it costs to get through the layer. PET-MAD pressed the molecule through the layer onto the slab and lifted it off in several ways, and DFT relaxed only the highest point of the lowest one or two, with the height of its centre held and springs that keep its bonds from stretching far, which can raise it. A point whose layer then moved by over 0.8 Å is passed over, so the easiest way in may be lower. It lay 1.8 Å from the slab. That is no saddle, it includes any rearranging of the layer, and the factor has no entropy. In rev-vdW-DF2 it takes 1.6 eV/Å to hold it there, so it's on a steep slope, and the top lies elsewhere.", "above_the_free_molecule_eV": {"rev-vdW-DF2": 1.21, "r²SCAN+rVV10": 1.19, "optB88-vdW": 1.27, "RPBE": 2.36, "range": "1.17 eV, 78% of their mean size (0.08 eV without RPBE)", "signs": "agree"}, "°C": [200, 300, 400], "log10_Boltzmann_factor": {"rev-vdW-DF2": [-12.9, -10.7, -9.1], "r²SCAN+rVV10": [-12.7, -10.5, -8.9], "optB88-vdW": [-13.5, -11.2, -9.5], "RPBE": [-25.2, -20.8, -17.7], "range": [12.5, 10.3, 8.8], "range_without_RPBE": [0.8, 0.7, 0.6]}}, "in_rev-vdW-DF2": {"bonded": "it lies clear of the slab", "bonded_on_the_clean_face": "Si to 2 Mo and 2 Si; H to 1 Mo (×2)", "bonds_to_the_slab_Å": "none, and the nearest contact is 4.64 Å", "own_bonds_Å": {"C1–H2": 1.1, "C1–H3": 1.1, "C1–H4": 1.1, "C1–Si5": 1.88, "Si5–H6": 1.5, "Si5–H7": 1.49, "Si5–H8": 1.5}, "bader_charge_e": -0.02, "bader_charges_e": {"C1": -0.71, "H2": 0.01, "H3": 0.01, "H4": 0.01, "Si5": 2.66, "H6": -0.67, "H7": -0.67, "H8": -0.67}, "work_function_eV": {"the_layer_alone": 4.83, "with_it": 4.83}, "wavenumbers_cm-1": "27 40 43 57 78 102 207 508 510 681 857 857 913 930 934 1243 1409 1410 2146 2146 2155 2944 3020 3022", "to_the_nearest_spectators_Å": ["H6–I(l) 3.61", "H3–I(l) 3.64", "Si5–I(l) 4.08"], "structure_Å": "C1 0.00 0.00 5.42; H2 -0.60 -0.58 6.14; H3 -0.36 -0.24 4.41; H4 -0.19 1.07 5.60; Si5 1.83 -0.39 5.61; H6 2.65 0.40 4.64; H7 2.29 -0.06 6.99; H8 2.09 -1.84 5.37; I(l) 4.96 -0.79 2.14; I(l) -3.11 0.52 2.15; I(l) 0.88 -2.32 2.14"}, "notes": ["SiH3CH3* is bound differently on the clean face (Si to 2 Mo and 2 Si; H to 1 Mo (×2)), so the two faces' values are of unlike states."], "run_times": ["a search for a fragment's layers with the learned potential PET-MAD (84 atoms): 1,198 s on 16 vCPUs (AMD EPYC).", "anneals by molecular dynamics, and relaxations with a learned potential, and not DFT (80 atoms): 90 s on one shared H100.", "relaxations with a learned potential, and not DFT, 2 runs (80 to 88 atoms): 1 to 2 s each on one shared H100.", "rev-vdW-DF2 relaxation of a slab in our DFT code, 8 runs (80 to 88 atoms): 91 to 371 s each on 16 vCPUs (AMD EPYC, Intel Xeon).", "rev-vdW-DF2 single point on a slab in our DFT code, with a search for lower electronic states, 7 runs (80 to 88 atoms): 34 to 1,181 s each on 16 vCPUs (AMD EPYC, Intel Xeon).", "a search for a fragment's poses with the learned potential PET-MAD (80 atoms): 609 s on 16 vCPUs (AMD EPYC).", "a search for a fragment's poses among spectators with the learned potential PET-MAD (88 atoms): 508 s on 16 vCPUs (AMD EPYC).", "r²SCAN+rVV10 single point on a slab in our DFT code, with a search for lower electronic states, 4 runs (80 to 88 atoms): 178 to 365 s each on 16 vCPUs (AMD EPYC, Intel Xeon).", "optB88-vdW single point on a slab in our DFT code, with a search for lower electronic states, 4 runs (80 to 88 atoms): 54 to 244 s each on 16 vCPUs (AMD EPYC, Intel Xeon).", "RPBE single point on a slab in our DFT code, with a search for lower electronic states, 4 runs (80 to 88 atoms): 44 to 162 s each on 16 vCPUs (AMD EPYC, Intel Xeon).", "rev-vdW-DF2 force constants of an adsorbate by finite differences in our DFT code, 2 runs (88 atoms): 467 to 1,506 s each on 16 vCPUs (AMD EPYC, Intel Xeon).", "rev-vdW-DF2 relaxation with a molecule's height held in our DFT code, with the learned potential PET-MAD choosing the steps, 2 runs (88 atoms): 77 to 112 s each on 16 vCPUs (AMD EPYC, Intel Xeon)."]}